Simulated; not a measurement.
{"formula": "SrBiSe2F", "space_group": "P4/nmm", "property": "relaxed structure and formation energy", "method": {"name": "r²SCAN+rVV10", "program": "dft", "known_error": "On layered crystals in our tests, it missed measured formation enthalpies by 0.08 eV per atom and volumes by 1.9% on average. Its competing phases and elements may have used any of our builds. Put on one zero, their energies agreed within 0.13 meV per atom in nine of ten, but about one magnetic run in fifty ended in another state."}, "notes": ["The values with spin–orbit coupling rest on a further run, with no atom moved. All the others leave it out. In our tests on four compounds of Pb, formation energies lay 0.12 eV per atom below measured enthalpies on average without the coupling, and 0.03 below with it.", "The hull is built from a list of measured and predicted phases of these elements, in the same method. Most of those were relaxed by a learned potential and then loosely by DFT, which in a few left the potential's cell as it was.", "Without spin–orbit coupling, which lowers free atoms of Tl, Pb, Bi and Po, the cohesive energy is too high.", "A label such as Se1 counts that element's sites, in the structure's order.", "Our list of phases has no other structure of this formula, so none was compared.", "Its two gaps alone don't show whether spin–orbit coupling has inverted the bands.", "Without spin–orbit coupling, the gap in r²SCAN+rVV10 of a compound of Pb, Bi or Po can be far wider than the real one, as it is in PbTe and Bi₂Te₃.", "With spin–orbit coupling a gap in r²SCAN+rVV10 is usually too narrow, unless the bands are inverted, so it needn't be nearer the real one than the gap without."], "caution": "Some of these results are doubtful; see the notes after them.", "structure": {"origin_choice": 2, "cell": {"a": 4.143, "c": 14.498}, "sites": [["Sr", "2c", 0.25, 0.25, 0.0959], ["Bi", "2c", 0.25, 0.25, 0.6334], ["Se", "2c", 0.25, 0.25, 0.396], ["Se", "2c", 0.25, 0.25, 0.8141], ["F", "2a", 0.75, 0.25, 0]], "relaxed_in": "r²SCAN+rVV10", "before_relaxation": {"source": "a calculated one, made by putting other elements into a structure from the Materials Project or the Crystallography Open Database and relaxing it with the learned potential PET-OMat", "space_group": "P4/nmm", "origin_choice": 2, "cell": {"a": 4.178, "c": 14.899}, "sites": [["Sr", "2c", 0.25, 0.25, 0.0957], ["Bi", "2c", 0.25, 0.25, 0.6349], ["Se", "2c", 0.25, 0.25, 0.3985], ["Se", "2c", 0.25, 0.25, 0.8133], ["F", "2a", 0.75, 0.25, 0]]}}, "values": {"formation_energy_eV_per_atom": -1.978, "energy_above_hull_meV_per_atom": 7, "cohesive_energy_eV_per_atom": 4.13, "band_gap_eV": 0.84, "gap_is_direct": true, "least_direct_gap_eV": 0.84, "density_g_per_cm3": 6.32, "volume_Å3_per_atom": 24.88, "magnetic_order": "none", "formation_energy_with_spin_orbit_eV_per_atom": -1.932, "band_gap_with_spin_orbit_eV": 0.36, "least_direct_gap_with_spin_orbit_eV": 0.36, "dimensions_of_bonding": 2, "is_polar": false, "nearest_neighbours_Å": {"Sr–F": 2.49, "Bi–Se": 2.62}, "neighbours": {"Sr": "4 F at 2.49 Å and 4 Se at 3.21 Å", "Bi": "6 Se (1 at 2.62, 4 at 2.96 and 1 at 3.44 Å)", "Se1": "5 Bi (4 at 2.96 and 1 at 3.44 Å)", "Se2": "1 Bi at 2.62 Å and 4 Sr at 3.21 Å", "F": "4 Sr at 2.49 Å"}, "lowest_mixture_of_other_formulas": [{"formula": "Sr4Bi6Se13", "space_group": "P2_1/m", "share_of_atoms": 0.575, "formation_energy_eV_per_atom": -1.122, "structure_is_from": "the Materials Project"}, {"formula": "SrF2", "space_group": "Fm-3m", "share_of_atoms": 0.3, "formation_energy_eV_per_atom": -4.284, "structure_is_from": "the Materials Project"}, {"formula": "Bi2Se3", "space_group": "R-3m", "share_of_atoms": 0.125, "formation_energy_eV_per_atom": -0.439, "structure_is_from": "the Materials Project"}], "energy_above_that_mixture_meV_per_atom": 7}, "notes_on_the_results": {"notes": ["A learned potential took the relaxation's first steps, and DFT finished it. Its relaxation looked for no distortion of lower symmetry, except any that an order of spins or orbitals brings. A separate calculation of its harmonic phonons, in the same method, gave an imaginary mode. That may mean that the crystal would distort at 0 K. These values are for the structure as given.", "Through its 4 Se and 4 F, Sr shares faces with 4 Sr, edges with 4 Sr, and corners with 4 Sr and 4 Bi. Through its 6 Se, Bi shares edges with 8 Bi, and corners with 4 Sr and 4 Bi (Bi–Se–Bi 163°).", "The strongest bonds, judged by their lengths, form layers, and the shortest contact between those is Bi–Se at 3.44 Å.", "The formation energy is relative to fcc Sr (ferromagnetic in r²SCAN+rVV10, unlike the real metal; the moments lower that metal by about 8 meV per Sr atom), rhombohedral Bi, trigonal Se and F₂ molecules.", "No moments survive from a start with parallel spins.", "The band gap is direct, at a point near k = (0.47, 0, 0.02). Here k is in the reciprocal axes of the conventional cell."]}, "run_times": {"relaxation_and_ground_state": ["r²SCAN+rVV10 single point, 2 runs (10 atoms): 7 s (50 k-points) and 12 s (32 k-points, spin-polarised) on 4 vCPUs (AMD EPYC).", "r²SCAN+rVV10 relaxation (10 atoms, 72 k-points, 8 steps): 18 s on 4 vCPUs (AMD EPYC).", "r²SCAN+rVV10 relaxation (10 atoms, 243 k-points, 2 steps): 6 s on 16 vCPUs (AMD EPYC).", "r²SCAN+rVV10 single point with band energies (10 atoms, 128 k-points, bands at 79 k-points): 8 s on 16 vCPUs (AMD EPYC).", "r²SCAN+rVV10 single point with band energies, 4 runs (10 atoms, 128 k-points): from 13 s (bands at 14 k-points) to 18 s (bands at 24 k-points) on 4 vCPUs (AMD EPYC), summing to 60 s.", "r²SCAN+rVV10+SOC single point with band energies, 2 runs (10 atoms, 50 k-points): 14 s (bands at 11 k-points) and 14 s (with a search for the band edges over many further k-points) on 16 vCPUs (AMD EPYC).", "Together these used 18 vCPU-minutes."]}}